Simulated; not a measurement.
{"formula": "Na2Ga2GeS6", "space_group": "Fdd2", "property": "relaxed structure and ground state", "method": {"name": "r²SCAN+rVV10", "program": "dft", "in_general": "The crystal is relaxed with density functional theory in a plane-wave PAW code, using r²SCAN+rVV10, with spin. That is r²SCAN, a meta-GGA functional, with the nonlocal rVV10 term for dispersion forces. DFT starts from a learned potential's guess (PET-MAD or PET-OMat) where that lies near the starting structure, and from the starting structure too where the guess goes far. A few collinear magnetic orders are tried wherever a moment survives, and the relaxation keeps the starting symmetry unless such an order lowers it. All this is at 0 K, for perfectly ordered crystals, without zero-point energy, spin–orbit coupling or a Hubbard U."}, "values": {"volume_Å3_per_atom": 23.17, "density_g_per_cm3": 2.93, "formation_energy_eV_per_atom": -0.961, "cohesive_energy_eV_per_atom": 3.77, "band_gap_eV": 3.24, "least_direct_gap_eV": 3.24, "magnetic_order": "none"}, "structure": {"cell": {"a": 12.592, "b": 22.459, "c": 7.21}, "sites": [["Na", "16b", 0.0819, 0.2038, 0], ["Ga", "16b", 0.1102, 0.1167, 0.5395], ["Ge", "8a", 0, 0, 0.2499], ["S", "16b", 0.0485, 0.4237, 0.5761], ["S", "16b", 0.0622, 0.3601, 0.0734], ["S", "16b", 0.1108, 0.2724, 0.6756]], "relaxed_in": "r²SCAN+rVV10", "starting_structure": "a measured one from the Crystallography Open Database", "before_relaxation": {"space_group": "Fdd2", "cell": {"a": 12.405, "b": 22.73, "c": 7.274}, "sites": [["Na", "16b", 0.0814, 0.2052, 0], ["Ga", "16b", 0.1151, 0.1153, 0.5307], ["Ge", "8a", 0, 0, 0.259], ["S", "16b", 0.0478, 0.4241, 0.5792], ["S", "16b", 0.0608, 0.3635, 0.0667], ["S", "16b", 0.1069, 0.2725, 0.6837]]}}, "measured": ["Measured at an unlisted temperature: a = 12.405 Å, b = 22.730 Å and c = 7.274 Å (Yohannan and Vidyasagar, Journal of Solid State Chemistry, 2016; COD 1561497). The relaxed volume is 0.6% smaller. In the measured cell, the relaxed fractional coordinates put every atom within 0.10 Å of its measured place."], "notes_on_the_results": {"notes": ["Relaxed Na₂Ga₂GeS₆: space group Fdd2, 22 atoms in the primitive cell, 23.17 Å³ per atom, 2.93 g/cm³", "Neighbours: Na has 6 S (4 at 2.79 to 2.87 and 2 at 3.35 to 3.56 Å) [1 more S at 3.85 Å]. Ga has 4 S at 2.25 to 2.31 Å [GaS₄ tetrahedron, angles 101 to 115°]. Ge has 4 S (2 at 2.21 and 2 at 2.22 Å) [GeS₄ tetrahedron]. S1 has 1 Ge at 2.21 Å, 1 Ga at 2.31 Å (Ge–S–Ga 101°) and 2 Na at 2.87 and 3.35 Å. S2 has 2 Ga at 2.25 and 2.27 Å (108° apart) and 2 Na at 2.80 and 3.56 Å. S3 has 1 Ge at 2.22 Å, 1 Ga at 2.30 Å (Ge–S–Ga 107°) and 2 Na at 2.79 and 2.82 Å. The shortest Ga–Ge distance is 3.48 Å, Ga–Ga 3.65 Å and Na–Ga 3.83 Å.", "Formation energy: −0.961 eV per atom, from bcc Na (space group Im-3m), α-Ga (space group Cmce), Ge (space group Fd-3m) and orthorhombic S₈ (space group Fddd).", "Magnetism: no moments survive from a start with parallel spins.", "Band gap (r²SCAN+rVV10): 3.24 eV, direct, at Γ."]}, "run_times": {"this_calculation": ["r²SCAN+rVV10 single point (22 atoms, 21 k-points, spin-polarised): 29 s on 4 vCPUs (AMD EPYC).", "r²SCAN+rVV10 single point (22 atoms, 75 k-points): 12 s on 16 vCPUs (AMD EPYC).", "r²SCAN+rVV10 relaxation (22 atoms, 21 k-points, 6 steps): 14 s on 16 vCPUs (AMD EPYC).", "r²SCAN+rVV10 single point with band energies, 2 runs (22 atoms, 20 k-points): 6 s (bands at 11 k-points) and 9 s (bands at 27 k-points) on 16 vCPUs (AMD EPYC).", "Together these used 13 vCPU-minutes."]}}